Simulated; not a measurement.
{"formula": "Rb2TiSi3O9", "space_group": "P6_3/m", "property": "surface energy and band edges", "of": {"face": "(1 1 -2 0)", "termination": "O, with 2 O at 0.45 Å, Si at 0.54 Å, O at 0.88 Å, Si at 1.01 Å and 2 O at 1.35 Å beneath it as cut"}, "method": {"name": "r²SCAN on a slab", "program": "dft"}, "notes": ["The cut isn't flat, but goes round some atoms.", "The cut breaks 13.4 Rb–O (2.94 to 3.44 Å), 3.3 Si–O (1.65 Å) and 3.3 Ti–O (1.95 Å) bonds per nm², for the two new faces together.", "The slab is bare and stoichiometric. A learned potential (PET-OMat) chose its cut and starting positions, from which r²SCAN relaxed it, with its middle held.", "The remaining notes are on the crystal's structure and ground state.", "In a wide-gap oxide of Ti, V, Nb, Ta, Mo or W, the gap in r²SCAN is typically 0 to 15% below the measured edge of absorption, by our tests."], "caution": "Some of these results are doubtful; see the notes after them.", "values": {"surface_energy_J_per_m2": null, "ionisation_energy_eV": null, "electron_affinity_eV": null}, "structure": {"cell": {"a": 6.905, "c": 9.99}, "sites": [["Rb", "4f", "1/3", "2/3", 0.0586], ["Ti", "2b", 0, 0, 0], ["Si", "6h", 0.3783, 0.1371, 0.25], ["O", "6h", 0.4962, 0.4117, 0.25], ["O", "12i", 0.0344, 0.788, 0.613]], "relaxed_in": "r²SCAN", "starting_structure": "a measured one from the Crystallography Open Database", "slab": {"atoms": 150, "thickness_A": 17.3, "surface_cell": {"a": 9.99, "b": 11.96, "gamma": 90.0}}}, "ground_state": {"method": "r²SCAN", "program": "dft", "energy_above_hull_meV_per_atom": 0, "magnetic_order": "none"}, "notes_on_the_results": {"notes": ["More than 3.5 Å below the face, neighbouring atoms move 0.7 Å against each other as the slab relaxes, so it may no longer be a piece of this crystal. So its figures are unreliable, and none is given as a value."], "on_the_method": {"known_error": "None applies, since it gives no value."}}, "run_times": {"this_property": ["The learned potential PET-OMat, first guess at the structure, which DFT may not use (30 atoms): 20 s on 4 vCPUs (AMD EPYC).", "The learned potential PET-OMat, screening and relaxations of candidate slabs, 5 runs: from 3.3 min (at most 128 atoms, 1 face) to 15 min (at most 128 atoms, 9 faces) on 16 vCPUs, summing to 41 min.", "r²SCAN relaxation in a fixed cell (60 atoms, 6 k-points, cell with vacuum, 6 steps): 52 s on 4 vCPUs (Intel Xeon 6975P-C).", "r²SCAN relaxation in a fixed cell, 7 runs (cell with vacuum): from 46 s (90 atoms, 4 k-points, 8 steps) to 5.9 min (90 atoms, 6 k-points, 24 steps) on 16 vCPUs, summing to 17 min.", "r²SCAN single point, 7 runs: from 25 s (30 atoms, 30 k-points) to 82 s (60 atoms, 20 k-points) on 4 vCPUs, summing to 4.5 min.", "r²SCAN single point, 15 runs: from 11 s (60 atoms, 4 k-points, cell with vacuum) to 11 min (180 atoms, 20 k-points, cell with vacuum) on 16 vCPUs, summing to 35 min.", "r²SCAN single point with band energies, 4 runs (cell with vacuum): from 69 s (90 atoms, 9 k-points, bands at 14 k-points) to 4.9 min (150 atoms, 6 k-points, bands at 12 k-points) on 16 vCPUs, summing to 11 min.", "r²SCAN single point with band energies, 2 runs (30 atoms, bands at 1 k-point): 19 s (18 k-points) and 20 s (3×3×3 k-mesh) on 4 vCPUs (Intel Xeon).", "HSE06 single point with band energies (30 atoms, 18 k-points, bands at 1 k-point): 38 s on 16 vCPUs (Intel Xeon).", "HSE06 single point, 2 runs (cell with vacuum): 44 s (60 atoms, 4 k-points) and 2.7 min (90 atoms, 2 k-points) on 16 vCPUs.", "Together these used 29 vCPU-hours.", "These runs were for 6 cuts of its faces together."]}}